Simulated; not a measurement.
{"material": "amorphous Si₃₁Al₂₉B₂₇Zr₁₃ oxide", "family": "silicate glasses and oxynitrides", "design": {"base": "Si", "second": "Al", "second_percent": 29, "third": "B", "third_percent": 27, "fourth": "Zr", "fourth_percent": 13, "nitrogen": 0}, "nominal_atomic_percent": {"Al": 10.66, "B": 9.93, "O": 63.24, "Si": 11.4, "Zr": 4.78}, "method": "One cell of this glass, which learned potentials quenched from the melt and DFT then relaxed. One cell's values scatter about the glass's. Springs kept the hot anions from pairing. So fast a quench leaves more disorder than a real glass has, and the composition may really crystallise or unmix. VASP then calculated the cells in r²SCAN+rVV10 at one k-point, without spin. A cell counts as relaxed if no force is over 0.15 eV/Å. A learned potential proposes how the ions follow a strain or a field, and directions in which it slides are pinned. That can leave one cell's modulus a fifth too high. The moduli are Voigt's averages, an upper bound. Neighbours are counted within 1.32 times the cation's usual distance to its three nearest anions, and their means are over the cations. The mean bond length averages each kind of bond's median. The formation energy is from the elements' crystals and molecules, whose runs had their own cutoff and k-meshes, with no correction. The electrons' responses are plain r²SCAN's. The spectrum is of independent electrons on a finer mesh, with the empty bands raised by HSE06's shift. Tauc's line is fitted where α is 30,000 to 200,000 per cm, and no gap is given where it ends well below the cells' lowest transitions. The index is at 633 nm, from ε∞ in a finite field, with that spectrum's dispersion.", "check_against_measurements": {"summary": "Against measurements on dense films and bulk glasses of oxides and oxynitrides, this method's mean error, and its root-mean-square error in a change, were: density 1% low and 5% (45 cases); Young's modulus 18% low and 21% (29 cases); index 1% high and 3% (34 cases); dielectric constant κ 3% low and 37% (76 cases); Tauc gap 13% low and 23% (31 cases, and 1 with no value). Over amorphous materials of all sorts, they were 1% high and 2% for 50 bond lengths, and 1% high and 13% for 53 coordination numbers. No formation energy or thermal conductivity was compared.", "properties": {"density": {"bar": "met", "least_change_taken_as_resolved": "12%"}, "Young's modulus": {"bar": "missed, with an error in a change of 21% (23% among films), against a bar of 11% and 64% for predicting no change", "least_change_taken_as_resolved": "26%"}, "refractive index": {"bar": "missed, with an error in a change of 4.1% among films, against a bar of 3.5% and 19% for predicting no change", "least_change_taken_as_resolved": "7%"}, "dielectric constant κ": {"bar": "missed, with an error in a change of 37% (45% among films), against a bar of 15% and 90% for predicting no change", "least_change_taken_as_resolved": "57%"}, "Tauc gap": {"bar": "missed, with an error in a change of 23%, against a bar of 9% and 39% for predicting no change", "least_change_taken_as_resolved": "26%"}, "mean bond length": {"bar": "missed, with an error in a change of 2.7% among films, against a bar of 2% and 22% for predicting no change", "least_change_taken_as_resolved": "4%"}, "mean coordination number": {"bar": "missed, with an error in a change of 13% (15% among films), against a bar of 10% and 69% for predicting no change", "least_change_taken_as_resolved": "17%"}}}, "atoms_in_the_cell": {"Al": 10, "B": 10, "O": 62, "Si": 11, "Zr": 5}, "density_g_per_cm3": 2.804, "youngs_modulus_gpa": 74.909, "mean_coordination": 4.139, "mean_bond_length_angstrom": 1.735, "formation_energy_ev_per_atom": -2.969, "static_dielectric_constant": 6.171, "refractive_index": 1.614, "tauc_gap_ev": 5.668, "bulk_modulus_gpa": 48.15, "shear_modulus_gpa": 30.188, "electronic_dielectric_constant": 2.563, "hse06_gap_between_levels_at_gamma_ev": 5.693, "failures": [], "structure_from_the_learned_potential": {"cubic_cell_side_angstrom": 10.912, "positions_angstrom": {"Al": [[6.314, 10.488, 5.107], [4.131, 7.705, 10.003], [10.862, 6.876, 2.989], [4.282, 0.855, 10.763], [8.796, 7.86, 4.583], [6.428, 2.86, 9.564], [0.652, 3.996, 3.167], [5.37, 9.769, 1.044], [10.568, 9.547, 9.842], [4.284, 6.596, 7.052]], "B": [[5.911, 4.326, 7.176], [2.433, 5.674, 9.001], [6.123, 7.797, 5.332], [4.897, 3.585, 5.109], [0.735, 7.669, 0.568], [1.998, 5.97, 4.684], [10.482, 5.486, 0.664], [8.58, 0.818, 4.012], [1.897, 1.686, 4.391], [2.644, 3.768, 5.516]], "O": [[0.405, 2.692, 2.016], [5.352, 10.374, 10.182], [1.72, 2.07, 8.488], [8.638, 5.55, 8.764], [1.508, 8.491, 7.518], [2.563, 9.663, 3.333], [3.879, 3.154, 5.877], [7.481, 9.344, 8.376], [4.061, 8.174, 8.112], [2.549, 6.155, 7.598], [9.126, 9.84, 0.004], [7.2, 4.072, 10.492], [1.733, 4.542, 9.127], [2.956, 6.416, 9.951], [1.532, 7.073, 5.375], [8.812, 4.802, 6.303], [7.755, 10.595, 3.991], [5.702, 7.09, 10.317], [0.096, 6.595, 0.014], [10.443, 3.674, 8.009], [5.091, 6.875, 5.475], [3.344, 9.455, 5.888], [4.964, 10.435, 4.054], [0.539, 0.004, 1.584], [2.021, 3.085, 4.259], [6.595, 3.363, 7.846], [4.96, 2.281, 10.185], [2.904, 0.932, 4.875], [2.554, 0.554, 10.568], [9.479, 8.321, 2.998], [8.993, 8.647, 6.063], [1.37, 5.69, 3.523], [4.958, 3.785, 3.775], [2.968, 5.188, 5.187], [7.102, 7.323, 4.445], [6.681, 8.49, 1.419], [6.392, 0.842, 6.288], [8.025, 6.443, 0.343], [5.883, 6.071, 1.949], [2.777, 10.623, 8.212], [9.793, 4.578, 10.855], [1.636, 3.751, 6.515], [9.364, 0.797, 2.806], [10.372, 3.844, 4.398], [0.749, 1.069, 4.002], [10.824, 6.23, 7.376], [6.216, 8.958, 5.932], [7.909, 4.725, 3.789], [0.28, 0.136, 9.332], [6.957, 10.856, 1.14], [3.856, 8.682, 0.54], [5.211, 5.319, 7.749], [8.616, 1.737, 4.954], [7.543, 1.488, 9.136], [9.818, 6.393, 4.471], [10.556, 5.382, 2.017], [9.948, 8.739, 8.477], [1.018, 8.77, 10.702], [4.148, 0.097, 1.481], [1.019, 7.833, 1.89], [5.998, 4.191, 5.771], [9.026, 0.097, 7.235]], "Si": [[8.355, 5.132, 10.32], [0.081, 1.216, 2.527], [3.432, 10.344, 4.502], [1.764, 0.617, 9.146], [1.173, 3.478, 8.01], [6.534, 6.961, 0.759], [1.233, 7.014, 6.968], [9.22, 4.848, 4.713], [2.953, 9.258, 7.425], [8.872, 9.384, 7.485], [9.691, 5.087, 7.65]], "Zr": [[2.312, 9.893, 1.385], [7.332, 10.595, 9.875], [6.11, 5.428, 3.774], [7.937, 1.696, 6.916], [8.478, 9.846, 1.901]]}}, "structure_relaxed_by_dft": {"cubic_cell_side_angstrom": 10.813, "positions_angstrom": {"Al": [[6.349, 10.33, 5.014], [4.103, 7.653, 9.792], [0.019, 6.791, 2.947], [4.153, 0.817, 0.004], [8.741, 7.73, 4.498], [6.257, 2.797, 9.613], [0.753, 3.981, 3.077], [5.603, 10.103, 1.715], [10.384, 9.447, 9.661], [4.049, 6.377, 6.763]], "B": [[5.778, 4.251, 7.15], [2.403, 5.593, 8.941], [6.074, 7.658, 5.226], [4.889, 3.461, 5.097], [0.69, 7.52, 0.45], [2.024, 5.959, 4.694], [10.399, 5.338, 0.614], [8.525, 1.011, 4.13], [2.17, 1.696, 4.184], [2.641, 3.716, 5.527]], "O": [[0.622, 2.638, 1.937], [5.329, 10.299, 10.512], [1.708, 2.039, 8.402], [8.458, 5.491, 8.693], [1.478, 8.566, 7.331], [2.597, 9.367, 3.25], [3.855, 3.094, 5.904], [7.293, 9.238, 8.311], [4.001, 8.058, 7.893], [2.373, 6.153, 7.572], [9.013, 9.7, 10.783], [7.004, 4.081, 10.464], [1.686, 4.47, 9.079], [3.092, 6.234, 9.845], [1.481, 7.048, 5.333], [8.716, 4.743, 6.196], [7.846, 10.6, 4.068], [5.714, 7.31, 10.251], [0.121, 6.405, 10.718], [10.299, 3.661, 7.957], [5.01, 6.771, 5.297], [3.446, 9.537, 5.737], [5.158, 10.075, 3.696], [0.165, 10.697, 1.66], [2.135, 3.107, 4.203], [6.409, 3.295, 7.888], [4.768, 2.259, 10.213], [3.286, 0.971, 4.412], [2.427, 0.502, 10.531], [9.509, 8.289, 2.994], [8.853, 8.525, 5.973], [1.473, 5.641, 3.508], [4.922, 3.643, 3.759], [3.012, 5.228, 5.291], [7.073, 7.156, 4.383], [6.674, 8.586, 1.573], [6.142, 0.811, 6.141], [7.937, 6.462, 0.391], [5.779, 6.139, 1.924], [2.859, 10.548, 8.152], [9.583, 4.473, 10.797], [1.581, 3.72, 6.449], [9.348, 1.104, 2.978], [10.342, 3.742, 4.273], [1.013, 1.012, 3.905], [10.614, 6.242, 7.295], [6.157, 8.825, 5.827], [7.845, 4.598, 3.665], [0.26, 0.091, 9.124], [7.161, 0.178, 1.402], [3.42, 8.59, 0.281], [5.023, 5.245, 7.631], [8.422, 1.938, 5.064], [7.326, 1.39, 9.165], [9.749, 6.265, 4.355], [10.589, 5.27, 1.965], [9.769, 8.599, 8.334], [0.864, 8.648, 10.515], [3.996, 0.141, 1.642], [1.011, 7.697, 1.771], [5.988, 4.07, 5.755], [8.792, 0.076, 7.127]], "Si": [[8.174, 5.125, 10.273], [0.14, 1.253, 2.556], [3.563, 10.178, 4.227], [1.753, 0.58, 9.041], [1.115, 3.437, 7.951], [6.486, 7.119, 0.822], [1.114, 7.055, 6.929], [9.148, 4.708, 4.61], [2.991, 9.232, 7.254], [8.664, 9.266, 7.386], [9.525, 5.058, 7.574]], "Zr": [[2.221, 9.676, 1.285], [7.185, 10.371, 9.917], [6.04, 5.323, 3.669], [7.638, 1.665, 6.945], [8.822, 10.001, 1.958]]}}, "run_times": ["melt and quench on the learned potential PET-MAD-S 1.6 (with VASP's single points, to correct its pressure), 6 runs (98 to 100 atoms): 4,169 to 6,624 s each on 4 vCPUs (AMD EPYC, Intel Xeon).", "r²SCAN+rVV10 relaxation in VASP, 6 runs (98 to 100 atoms): 233 to 608 s each on 16 vCPUs (AMD EPYC, Intel Xeon).", "r²SCAN response to a field in VASP, 4 runs (98 atoms): 1,088 to 1,870 s each on 16 vCPUs (AMD EPYC).", "r²SCAN+rVV10 force constants in VASP, 4 runs (98 atoms): 635 to 759 s each on 16 vCPUs (AMD EPYC, Intel Xeon).", "r²SCAN+rVV10 elastic constants in VASP, 6 runs (98 to 100 atoms): 600 to 1,541 s each on 16 vCPUs (AMD EPYC, Intel Xeon).", "HSE06 levels in VASP, 4 runs (98 atoms): 129 to 199 s each on 16 vCPUs (AMD EPYC, Intel Xeon).", "r²SCAN optical spectrum in VASP, 4 runs (98 atoms): 564 to 701 s each on 16 vCPUs (AMD EPYC).", "r²SCAN response to a field in VASP (again, by damped steps, as the Born charges had missed their sum rule), 3 runs (98 atoms): 1,494 to 2,718 s each on 16 vCPUs (AMD EPYC, Intel Xeon)."]}